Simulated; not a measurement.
{"formula": "BaZnOTe", "space_group": "P3m1", "property": "relaxed structure and formation energy", "method": {"name": "r²SCAN+rVV10", "program": "dft"}, "notes": ["A learned potential took the relaxation's first steps, and DFT finished it. No distortion of lower symmetry was looked for, except any that an order of spins or orbitals brings, so the crystal may be unstable against one.", "The values with spin–orbit coupling rest on a further run, with no atom moved. All the others leave it out.", "The hull is built from a list of measured and predicted phases of these elements, in the same method. Most of those were relaxed by a learned potential and then loosely by DFT, which in a few left the potential's cell as it was.", "The formation energy is relative to bcc Ba, hcp Zn, O₂ molecules and trigonal Te.", "The gap of an oxide of Zn, Cd, In or tetravalent Sn in r²SCAN+rVV10 is often half the real one.", "With spin–orbit coupling a gap in r²SCAN+rVV10 is usually too narrow, so it needn't be nearer the real one than the gap without."], "values": {"formation_energy_eV_per_atom": -1.841, "energy_above_hull_meV_per_atom": 48, "cohesive_energy_eV_per_atom": 4.16, "band_gap_eV": 2.46, "gap_is_direct": true, "least_direct_gap_eV": 2.46, "density_g_per_cm3": 5.71, "volume_Å3_per_atom": 25.19, "magnetic_order": "none", "formation_energy_with_spin_orbit_eV_per_atom": -1.838, "band_gap_with_spin_orbit_eV": 2.21, "least_direct_gap_with_spin_orbit_eV": 2.21, "dimensions_of_bonding": 3, "is_polar": true, "nearest_neighbours_Å": {"Zn–O": 1.89, "Ba–O": 2.57, "Zn–Te": 2.68}, "neighbours": {"Ba": "3 O at 2.57 Å, 3 Zn at 3.54 Å and 3 Te at 3.71 Å [BaO₃Te₃ octahedron, angles 71 to 114°; 3 more Te at 4.29 Å]", "Zn": "1 O at 1.89 Å and 3 Te at 2.68 Å [ZnOTe₃ tetrahedron]", "O": "1 Zn at 1.89 Å and 3 Ba at 2.57 Å", "Te": "3 Zn at 2.68 Å and 3 Ba at 3.71 Å"}, "lowest_mixture_of_other_formulas": [{"formula": "BaTe", "space_group": "Fm-3m", "share_of_atoms": 0.5, "formation_energy_eV_per_atom": -2.114, "structure_is_from": "the Materials Project"}, {"formula": "ZnO", "space_group": "P6_3mc", "share_of_atoms": 0.5, "formation_energy_eV_per_atom": -1.665, "structure_is_from": "the Materials Project"}], "energy_above_that_mixture_meV_per_atom": 48}, "structure": {"cell": {"a": 4.319, "c": 6.237}, "sites": [["Ba", "1a", 0, 0, 0], ["Zn", "1b", "1/3", "2/3", 0.4026], ["O", "1b", "1/3", "2/3", 0.0997], ["Te", "1c", "2/3", "1/3", 0.5599]], "relaxed_in": "r²SCAN+rVV10", "before_relaxation": {"source": "a calculated one from the Alexandria database", "space_group": "P3m1", "cell": {"a": 4.365, "c": 6.469}, "sites": [["Ba", "1a", 0, 0, 0], ["Zn", "1b", "1/3", "2/3", 0.4053], ["O", "1b", "1/3", "2/3", 0.1071], ["Te", "1c", "2/3", "1/3", 0.5639]]}}, "notes_on_the_results": {"notes": ["Through its 3 O and 3 Te, Ba shares edges with 6 Ba and 3 Zn, and corners with 6 Zn. Through its 1 O and 3 Te, Zn shares edges with 3 Ba, and corners with 6 Ba and 6 Zn (Zn–Te–Zn 107°).", "Another structure of this formula, one from Alexandria in space group P6_3mc, lies 14 meV per atom below the crystal. That structure has a formation energy of −1.855 eV per atom and 25.5 Å³ per atom, and is listed with 8 atoms in its primitive cell. On its own mesh of k-points, that structure's gap is 2.5 eV in r²SCAN+rVV10.", "No moments survive from a start with parallel spins.", "The band gap is direct, at Γ."], "on_the_method": {"known_error": "On compounds with a large volume per atom in our tests, it missed measured formation enthalpies by 0.06 eV per atom and volumes by 1.7% on average. Its competing phases and elements may have used any of our builds. Put on one zero, their energies agreed within 0.13 meV per atom in nine of ten, but about one magnetic run in fifty ended in another state."}}, "run_times": {"relaxation_and_ground_state": ["The learned potential PET-MAD, first guess at the structure, which DFT may not use (4 atoms): 15 s on 4 vCPUs (Intel Xeon).", "r²SCAN+rVV10 single point, 3 runs (4 atoms): from 5 s (72 k-points) to 15 s (450 k-points) on 4 vCPUs (AMD EPYC), summing to 30 s.", "r²SCAN+rVV10 relaxation (4 atoms, 108 k-points, 5 steps): 10 s on 4 vCPUs (AMD EPYC).", "r²SCAN+rVV10 single point with band energies, 2 runs (4 atoms, 108 k-points): 6 s (bands at 4 k-points) and 17 s (bands at 103 k-points) on 4 vCPUs (AMD EPYC).", "r²SCAN+rVV10+SOC single point with band energies (4 atoms, 72 k-points, bands at 7 k-points): 10 s on 4 vCPUs (AMD EPYC).", "r²SCAN+rVV10+SOC single point with band energies (4 atoms, 72 k-points, with a search for the band edges over many further k-points): 8 s on 16 vCPUs (AMD EPYC).", "Together these used 8.0 vCPU-minutes."]}}